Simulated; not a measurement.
{"formula": "FeSe2", "space_group": "Pa-3", "property": "point defect", "of": {"defect": "Fe vacancy"}, "method": {"name": "r²SCAN supercell at one k-point, searched from several starting structures in PBEsol, corrected for its size, and set against HSE06's band edges", "program": "VASP 6.6.1, with our DFT code for the band edges and the permittivity, and pydefect 0.10.1 for the correction"}, "notes": ["Charges from +4 to −2 were calculated, in a supercell of 48 atoms whose images lie 10.0 Å apart. There, at one mean-value k-point, away from Γ, VASP relaxed 24 defect structures with PBEsol, and then, with r²SCAN, the best at each charge that the defect held. A relaxation stops, often at its first step in the second functional, once it is predicted to gain under 4 meV more in the first or 8 meV in the second, and that gain is counted. One that runs out of steps may have up to 50 meV left. The size correction (after Kumagai and Oba) uses a static permittivity of 21, from our DFT code's perturbation theory with r²SCAN. That functional gives this crystal a direct gap of only 0.47 eV, so the permittivity is a rough one, from a coarse k-mesh that avoids the points of high symmetry.", "Two or more of the vacancy's holes can bond the anions around it in many ways, and the search began from few of those. In our tests on cations' vacancies a wider one lowered some states by over 1 eV, and changed the stable charges of 25 of 38, mostly by adding a positive one low in the gap. So at the charges that hold that many holes the energy may be too high, and a stable charge or a level may be missing or wrong.", "The remaining notes are on the crystal's structure and ground state.", "A real form can lie above another if it is made at high pressure or temperature. DFT can also misrank two forms, as r²SCAN puts rutile above anatase, and hcp Co above bcc."], "caution": "Some of these results are doubtful; see the notes after them.", "structure": {"cell": {"a": 5.771}, "sites": [["Fe", "4a", 0, 0, 0], ["Se", "8c", 0.3775, 0.3775, 0.3775]], "relaxed_in": "r²SCAN", "starting_structure": "a calculated one from the Materials Project"}, "values": {"host_band_gap_eV": 1.58, "stable_charges": [4, 3, 2, 1, 0, -1, -2], "further_charges_may_be_stable": true, "transition_levels": [{"charges": "+4/+3", "above_valence_band_eV": 0.8, "below_conduction_band_eV": 0.79}, {"charges": "+3/+2", "above_valence_band_eV": 1.05, "below_conduction_band_eV": 0.54}, {"charges": "+2/+1", "above_valence_band_eV": 1.17, "below_conduction_band_eV": 0.41}, {"charges": "+1/0", "above_valence_band_eV": 1.32, "below_conduction_band_eV": 0.26}, {"charges": "0/-1", "above_valence_band_eV": 1.44, "below_conduction_band_eV": 0.14}, {"charges": "-1/-2", "above_valence_band_eV": 1.52, "below_conduction_band_eV": 0.07}], "formation_energy_with_fermi_level_at_valence_band_top_eV": {"+4": -3.45, "+3": -2.65, "+2": -1.6, "+1": -0.43, "0": 0.9, "-1": 2.34, "-2": 3.85}, "formation_energy_with_fermi_level_in_mid_gap_eV": -0.28, "growth_for_these_energies": {"favours_the_defect": "most", "chemical_potentials_from_elements_at_0_K_eV": {"Fe": -0.96}, "in_equilibrium_with": ["the phases into which the crystal would decompose, in its place", "elemental Se", "solid Fe₄Se₅ from our own calculations"]}, "unpaired_electrons": {"+4": 2, "+3": 1, "+2": 4, "+1": 3, "0": 2, "-1": 1, "-2": 0}, "capture_of_a_carrier": {"charge_before": 3, "captures": "hole", "zero_phonon_line_eV": 0.8, "relaxation_energy_eV": 0.48, "mean_phonon_energy_meV": 24, "huang_rhys_factor": 19.6, "classical_barrier_to_nonradiative_capture_eV": 0.05, "emission_peak_if_radiative_eV": null, "emission_width_at_300_K_eV": null}}, "ground_state": {"method": "r²SCAN", "program": "our DFT code", "energy_above_hull_meV_per_atom": 52, "magnetic_order": "none"}, "notes_on_the_results": {"notes": ["Aligned by the mean electrostatic potential, HSE06's valence-band top lies 0.89 eV below r²SCAN's, and its conduction-band bottom 0.22 eV above r²SCAN's, whose gap is 0.47 eV with the supercell's settings. Unless it is said below, a deep level stays put while those edges move, so its depth changes by that edge's shift.", "At a charge of 0, with two unpaired electrons and 45% of the atoms' spin on one Fe, its 6 nearest Se (at first 2.40 Å away) move about 0.05 Å outwards. At a charge of −1, with one unpaired electron and 48% of the atoms' spin on four Fe, its 6 nearest Se (at first 2.40 Å away) move about 0.05 Å outwards. At a charge of +1, with three unpaired electrons and 60% of the atoms' spin on two Fe, its 6 nearest Se (at first 2.40 Å away) move about 0.05 Å outwards. At a charge of +2, with four unpaired electrons and 74% of the atoms' spin on four Fe, its 6 nearest Se (at first 2.40 Å away) move about 0.05 Å outwards. At a charge of −2, its 6 nearest Se (at first 2.40 Å away) move about 0.05 Å outwards.", "These energies put the crystal 52 meV per atom above its competing phases of other formulas, so it is taken as level with them, which narrows the chemical potentials' range or fixes them.", "At a charge of +3 the defect can capture a hole from the valence-band top, which frees 0.80 eV. The atoms then move, by 3.2 amu^½ Å in mass-weighted distance, and give 0.48 eV to phonons, so the emission peaks at 0.32 eV. By the forces that set off that motion, the phonons' mean energy is 24 meV, and so the Huang–Rhys factor is 20. That makes the band 0.25 eV wide at half its height in the cold, and 0.38 eV at 300 K. The two states' parabolas cross 0.05 eV up, which is the classical barrier to capture without light. Any error in HSE06's gap passes into these energies. Stiff modes rule the phonons' mean energy, so the Huang–Rhys factor is a lower bound. By these energies so much of what the capture frees goes to phonons that it would hardly give light, so its peak and width are only for information. In our tests in GaN, this method's emission peaks were 0.15 to 0.9 eV too low.", "That near the conduction-band bottom, and at so high a charge, (−1/−2) may not lie in the gap at all, given the error of the correction for the cell's size.", "With the Fermi level less than 0.88 eV above the valence-band top its energy is below zero, so it would form until it had pushed the Fermi level back. No growth is in equilibrium with so unstable a crystal. Its own atoms' chemical potentials are on average 0.05 eV higher than those that are used, and one element's may be many times that, which would shift the formation energies, but not the levels.", "The level (+4/+3) lies inside r²SCAN's own valence band, and would leave the gap if it moved with that edge to HSE06's. The level (0/−1) lies inside r²SCAN's own conduction band, and would leave the gap if it moved with that edge to HSE06's. The level (−1/−2) lies inside r²SCAN's own conduction band, and would leave the gap if it moved with that edge to HSE06's. The charges +2, +1, 0 and −1 are stable by 0.08 eV at most, which is within this method's error, so they may not all be stable. Its structure at a charge of +4 and +3 isn't described here, and may differ by bonds that are broken or made. Each charge's spin was chosen at a k-point that splits degenerate levels, and in PBEsol unless another came close there, so a higher one may be the true one. HSE06 may make the gap of a non-magnetic compound of Fe far too wide, as it does pyrite's by over 1 eV, so levels may lie nearer one edge or both than is given. The edges' error also passes into the formation energies of charged states, and of those with a shallow or localised carrier.", "The remaining notes are on the crystal's structure and ground state.", "Another structure of this formula, a measured one (COD 9017436) in space group Pnnm, lies 31 meV per atom below the crystal.", "In r²SCAN, a gap as narrow as this crystal's is often half the real one, or less."], "on_the_method": {"known_error": "This sort of defect wasn't checked systematically, but donors' levels deeper than 0.1 eV were 0.4 eV from measured ones on average, and anion vacancies' 0.6 eV; formation energies were 0.5 eV off for Schottky and Frenkel pairs, nearly all in halides, and a like calculation of neutral oxygen vacancies was 0.8 eV off."}}, "run_times": {"this_property": ["Our DFT code, r²SCAN single point (12 atoms, 54 k-points): 8 s on 4 vCPUs (Intel Xeon).", "Our DFT code, HSE06 single point with band energies (12 atoms, 5×5×5 k-mesh, bands at 1 k-point): 2.2 min on 16 vCPUs (Intel Xeon).", "Our DFT code, r²SCAN single point with band energies (12 atoms, 5×5×5 k-mesh, bands at 4 k-points): 4 s on 4 vCPUs (AMD EPYC).", "Our DFT code, r²SCAN DFPT permittivity and Born charges with their ground state (12 atoms, 54 k-points): 4.0 min on 4 vCPUs (AMD EPYC).", "Our DFT code, r²SCAN DFPT Γ-point phonons with their ground state (12 atoms, 54 k-points): 12 min on 16 vCPUs (Intel Xeon).", "pydefect, finite-size charge corrections, 29 runs: 1 to 4 s each on 4 vCPUs, summing to 52 s.", "Its runs, timed or not, include those on the perfect crystal, and any on an element, but not those behind its hull of competing phases."]}}